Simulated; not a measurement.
{"series": "The residual resistivity of metals with W on sites of the host, about 25 for each 100 of all the crystal's sites", "what_changes": "the host", "about": "These values are gathered from the members' own records, and the series may have further members that aren't given here. A pair of members is compared in the methods that have both. The methods disagree on it if two put it in opposite orders, each by more than any stated margin, and it's otherwise too close to tell if one is within that margin. Signs are counted likewise. A percentage is null where the mean size is within the margin. Agreement between methods doesn't show that they're right.", "quantities": [{"quantity": "the residual resistivity, in µΩ·cm", "methods_and_checks": ["The Kubo–Greenwood formula on plane-wave DFT in VASP, with our own extrapolation from an added scattering rate η to none, in three random supercells of about 200 sites, with their atoms at rest after relaxations by a learned potential and then PBEsol. The cells' scatter leaves a value unsure by several per cent or more, in all the methods alike, so close members' order is unsure. We didn't calculate whether a crystal would hold so much disorder. We compared about 680 of our results with about 3 defects for each 100 sites, in PBEsol, with the dilute limit by another method and program, which they needn't match exactly. In hosts with ample carriers, about 530 defects with no spin gave a median of 0.99 times that limit, with four fifths between 0.78 and 1.22 times, and all between 0.3 and 2.5. Another 70 weak scatterers, whose limit is under 5 µΩ·cm, gave 0.8 to 2.3 times, and 34 that were run with spin 0.2 to 1.9. In semimetals and other hosts with few carriers, 46 gave 0.1 to 3.3 times. That leaves out the cases that we call unresolved and ten whose guests lay in another place, and no larger amount was compared. The functionals share these errors, so their spread is no bound on them. This method narrowly passed its lab check on crystals. r²SCAN (or PBEsol, for three with moments) was off by a factor of 1.32 on average, where our limit for passing is 1.35, against the measured residual resistivities of 21 crystals with 2 to 26% of vacancies or solutes. It gave 0.6 to 1.3 times the measured value, but 3.5 times for one nitride whose perfect crystal is unstable. It put in the right order all ten pairs that differ only in amount, and whose measured values differ by over 20%. None had interstitials or exchanged atoms, and none was of NiAl, TiN, Ru, Mo, Rh or Ir."], "members": [{"member": "Mo (bcc), with 25.0 for each 100 of all its sites", "note": "In r²SCAN, PBEsol and LDA a higher range of η moves the value by over 20%. Spin–orbit coupling, which these values lack, raised the resistivity of a lone defect of their sort by 60% in our other runs.", "r²SCAN": 1.1, "PBEsol": 1.1, "LDA": 0.99}, {"member": "Ta (bcc), with 25.0 for each 100 of all its sites", "r²SCAN": 7.9, "PBEsol": 7.1, "LDA": 7.1}], "agreement": {"margin": 2.0, "all methods": {"on_each_member's_sign": {"agree": 1, "disagree": 0, "too_close_to_tell": 1}, "on_each_pair's_order": {"agree": 1, "disagree": 0}}, "PBEsol against r²SCAN": {"on_each_member's_sign": {"agree": 1, "disagree": 0, "too_close_to_tell": 1}, "on_each_pair's_order": {"agree": 1, "disagree": 0}, "mean_difference": -0.4, "mean_absolute_difference_as_percent_of_the_mean_size": 8.9, "mean_absolute_difference_in_changes_between_members_as_percent_of_their_mean_size": 11.8}, "LDA against r²SCAN": {"on_each_member's_sign": {"agree": 1, "disagree": 0, "too_close_to_tell": 1}, "on_each_pair's_order": {"agree": 1, "disagree": 0}, "mean_difference": -0.455, "mean_absolute_difference_as_percent_of_the_mean_size": 10.1, "mean_absolute_difference_in_changes_between_members_as_percent_of_their_mean_size": 10.1}}}]}